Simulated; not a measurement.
{"formula": "La2TiPd3Sn4", "space_group": "P-4m2", "property": "magnetic moments under pressure", "method": {"name": "r²SCAN, from cells of slightly less and more volume with the shape and atoms relaxed, at 0 K", "program": "dft", "known_error": "In our tests of r²SCAN on three strongly magnetic metals, the net moment's fall with pressure was within 12% of the measured one in two of them, but three times too small in YFe₂, and in 29 crystals whose d ln m/d ln V was 1 or more, another meta-GGA found no magnetic order in half, and typically differed by a factor of two in the rest."}, "notes": ["The values leave out spin–orbit coupling."], "caution": "Some of these results are doubtful; see the notes after them.", "structure": {"cell": {"a": 4.472, "c": 11.55}, "sites": [["La", "2g", 0, 0.5, 0.2542], ["Ti", "1a", 0, 0, 0], ["Pd", "1b", 0.5, 0.5, 0], ["Pd", "2g", 0, 0.5, 0.6311], ["Sn", "1c", 0.5, 0.5, 0.5], ["Sn", "1d", 0, 0, 0.5], ["Sn", "2g", 0, 0.5, 0.8617]], "relaxed_in": "r²SCAN", "starting_structure": "a calculated one from the Alexandria database"}, "values": {"log_moment_slope_with_log_volume": 5.25, "hydrostatic_bulk_modulus_GPa": 93.5}, "ground_state": {"method": "r²SCAN", "program": "dft", "energy_above_hull_meV_per_atom": 47, "magnetic_order": "antiferromagnetic"}, "notes_on_the_results": {"notes": ["With 2% less and more volume (steps of 0.02 in ln V), and the shape and atoms relaxed, in the same magnetic order, the pressure changes by +1.96 and −1.78 GPa, which is a bulk modulus of 93.5 GPa. Each 1% of volume changes a by 0.39% and c by 0.22%.", "The integral of the spin density's size, which is 0.12 μB per atom, changes by −11.10% when squeezed and by +9.89% when stretched, so d ln m/d ln V is 5.25.", "Its elastic constants didn't settle whether the structure is mechanically stable, and these results are for it with its symmetry kept.", "The remaining notes are on the crystal's structure and ground state.", "Only some starts reach its moments, and DFT often gives such a metal moments that the real one lacks, so this one's may not be real."]}, "run_times": {"this_property": ["r²SCAN relaxation in a fixed cell, 5 runs (20 atoms, 192 k-points, spin-polarised): from 75 s (1 step) to 2.7 min (3 steps) on 16 vCPUs (AMD EPYC), summing to 9.8 min."]}}